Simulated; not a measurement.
{"stack_from_the_bottom_up": "Mo(110) | 15 atomic planes of O-terminated monoclinic MoO2(010) | Mo(110)", "subject": "The electrical resistance and the adhesion of a thin crystalline layer between two conductors, as at the floor of a via in a chip's wiring.", "series": ["Films of O-terminated monoclinic MoO2(010) between two crystals of Mo(110) (what changes is the film's thickness)"], "method": {"structure": "Plane-wave PAW r²SCAN in our DFT code, at 0 K, with a smooth cutoff centred on 540 eV and no spin–orbit coupling. The slab has 210 atoms and 83 Å², with vacuum beyond it and a dipole correction. Its crystals share one plane lattice, at which each bulk was relaxed along the normal. Each lead's outer planes keep that bulk's spacing, and the upper ones move as one block. The rest was relaxed with 10 k-points in the plane and 0.2 eV of Gaussian smearing, with spin. The candidate forms were ranked without spin, and only the lowest few were tried with it.", "search": "The learned potentials PET-MAD-XS and PET-MAD proposed forms, in 405 relaxations and short anneals. Those varied each crystal's translation and twin, and the number of each lead's atoms at its face (by whole formula units), which come from or go to its bulk. 2 of 2 independent searches ended within 0.01 J/m² of PET-MAD's lowest. r²SCAN relaxed 4 forms, and the lowest that kept both leads' crystals whole is given. The faces, their terminations and orientation, and the repeat were chosen, and not searched. The interfaces were kept sharp, so mixing and reaction weren't tried.", "resistance": "Landauer transmission at zero bias between two semi-infinite perfect crystals, from plane-wave PAW DFT in our DFT code, in r²SCAN, PBEsol and LDA, all on one structure. The junction's potential comes from a slab of 330 atoms, with about 15 Å or more of each crystal, k-points that span 38 Å or more, a Gaussian smearing of 0.1 eV and no search for lower electronic states. Each crystal's potential comes from a bulk run of its own. The plane waves fade out smoothly around 540 eV in r²SCAN, 510 eV in PBEsol and 540 eV in LDA. The conductance per area, G, is averaged over the electrons' energies at 300 K, with the atoms at rest, and is summed over 56 inequivalent k-points in r²SCAN, on a fixed mesh of 18×6. With G₁ and G₂ the perfect crystals' ballistic conductances, the specific resistance is 1/G − (1/G₁ + 1/G₂)/2, a formula that takes the arriving electrons' directions to be randomised. G is both spins' sum, as if they mixed freely in the crystals. 1 fΩ m² is 10⁻¹⁵ Ω m².", "adhesion": "The work of adhesion parts two materials. A bare lead is left with a perfect, pure face, for which any atoms come from or go to its bulk, and a film stays on its other side. Each half keeps the stack's plane lattice, and was shaken and relaxed by r²SCAN, with no search for reconstructions. The energies are single points with 22 k-points and 0.15 eV of smearing, extrapolated to none, each with a search for lower electronic states, which tries other magnetic orders in r²SCAN only. PBEsol and RPBE use r²SCAN's structures, scaled evenly to their own mean volume of the two leads."}, "checks_and_errors": {"resistance": "This method missed its lab check. On sharp joins of 27 pairs of elemental metals, the main method differed from the resistances measured in cold, mostly sputtered multilayers by a factor of 1.8 on average, with 16 too high, and several off by over threefold. A magnet counted by a quarter of the sum of its two spins' resistances. Without the 4 pairs that mix most in those samples the mean factor was 1.6. Where two pairs' measurements differ by over 75%, it ordered them rightly 83% of the time. Through a layer of h-BN it was many orders of magnitude under the one measurement, whose transferred sheet may not have been in clean contact. We found no usable measurement for a conducting liner, a residue or a compound's join. As a second code, SIESTA with TBtrans repeated 88 of our smaller junctions in PBEsol, on the same structures and by the same formula. Of those, 53 had a liner or residue, and 81 were drawn at random. It gave no result on 2 more. It hadn't finished 2 more. Our DFT code's whole resistance differed from SIESTA's by a median 1.9%, and by at most 17%.", "adhesion": "Works of adhesion missed our lab check, on 12 similar pairs, nearly all with Cu. Clean cells at 0 K differed from the measurements, most of which were made hot, by 99% of their size on average (10 too high).", "our_tests_of_these_stacks": "In 12 stacks, longer leads with refined k-points moved the resistance by under 4%, but by 9% through graphene. In eight, denser k-points moved the work by under 1%. Relaxing 4 Å more of each lead moved the work by up to 3%, and the resistance by up to 4% in six joins and by 5, 9 and 21% through three crystalline films. In 11 such stacks drawn at random, a search of twice the effort from another seed found a form over 0.01 J/m² lower once, by 0.08 J/m². The match matters more: Mo(001) | TiN(001) | Mo(001) had about three times the resistance and twice the adhesion with Mo[100] along TiN[110], atom for atom, as with their cube axes aligned, at 8:9 cells.", "limits": "The film has no vacancies or grain boundaries, and its atoms are at rest, so it lacks a real film's own resistivity, and its resistance needn't rise with its thickness. A real liner is often amorphous, off its formula or oxidised. A small repeat has no widely spaced misfit dislocations, and fixes the crystals' orientation and strain."}, "layers_in_r²SCAN": {"lower Mo": {"crystal": "bcc", "surface_cells": 12, "principal_strains_in_the_plane_percent": [0.8, -2.7], "strain_along_the_normal_percent": 0.8}, "MoO2": {"crystal": "monoclinic, with paired Mo atoms", "axes_of_its_indices_A": [5.6, 4.9, 5.6], "surface_cells": 3, "principal_strains_in_the_plane_percent": [2.8, -0.7], "height_from_its_lowest_atom_to_its_highest_A": 11.75, "mean_and_largest_distance_of_an_atom_from_its_crystal's_site_A": [0.15, 2.28], "least_angle_between_its_closest_rows_of_metal_atoms_and_those_of_the_crystal_below_deg": 12}, "upper Mo": {"crystal": "bcc", "surface_cells": 12, "principal_strains_in_the_plane_percent": [0.8, -2.7], "strain_along_the_normal_percent": 0.8, "least_angle_between_its_closest_rows_of_metal_atoms_and_those_of_the_crystal_below_deg": 12}, "atoms_added_to_the_lower_and_the_upper_lead's_perfect_face": [0, 0]}, "resistance": {"by_method": {"r²SCAN": {"specific_resistance_fOhm_m2": 5.78, "conductance_per_fOhm_m2": 0.1506, "perfect_crystal's_ballistic_conductance_per_fOhm_m2": 1.17, "percent_of_channels_reflected": 87.1, "specific_resistance_by_spin_fOhm_m2": {"up": 11.1, "down": 12.1}, "change_in_the_resistance_on_every_other_k_point_percent": 0.2}, "PBEsol": {"specific_resistance_fOhm_m2": 4.44, "conductance_per_fOhm_m2": 0.1901, "perfect_crystal's_ballistic_conductance_per_fOhm_m2": 1.22, "percent_of_channels_reflected": 84.4, "specific_resistance_by_spin_fOhm_m2": {"up": 8.88, "down": 8.88}, "change_in_the_resistance_on_every_other_k_point_percent": -1.2}, "LDA": {"specific_resistance_fOhm_m2": 4.4, "conductance_per_fOhm_m2": 0.192, "perfect_crystal's_ballistic_conductance_per_fOhm_m2": 1.24, "percent_of_channels_reflected": 84.5, "specific_resistance_by_spin_fOhm_m2": {"up": 8.8, "down": 8.8}, "change_in_the_resistance_on_every_other_k_point_percent": -1.1}}, "range_across_methods_as_percent_of_their_mean": 28.4, "what_it_adds_to_a_via_of_10_by_10_nm_in_r²SCAN_ohm": 57.8, "spin": "r²SCAN's resistance is with spin, and with moments of up to 0.6 μB at or near the film. Without spin the same structure has 4.82 fΩ m² (17% less). PBEsol and LDA lost those moments, which may be an artefact of r²SCAN, so the value without spin is the one to compare across methods.", "r²SCAN_without_spin": {"specific_resistance_fOhm_m2": 4.82, "conductance_per_fOhm_m2": 0.1762, "perfect_crystal's_ballistic_conductance_per_fOhm_m2": 1.17, "percent_of_channels_reflected": 85.0, "change_in_the_resistance_on_every_other_k_point_percent": 0.0}}, "adhesion": {"lower Mo | MoO2": {"work_of_adhesion_J_m2": {"r²SCAN": 2.56, "PBEsol": 2.74, "RPBE": 1.67}, "work_functions_of_the_parted_faces_in_r²SCAN_eV": {"lower half": 4.6, "upper half": 5.04}}, "MoO2 | upper Mo": {"work_of_adhesion_J_m2": {"r²SCAN": 2.98, "PBEsol": 3.23, "RPBE": 2.05}, "work_functions_of_the_parted_faces_in_r²SCAN_eV": {"lower half": 5.78, "upper half": 4.6}}}, "other_low_forms": [{"r²SCAN_energy_over_the_given_form_J_m2": 0.005, "r²SCAN_specific_resistance_fOhm_m2": 6.31}], "bonds_and_charges_in_r²SCAN": {"lower Mo | MoO2": {"spacing_of_the_two_first_layers_A": 1.38, "their_ranges_of_heights_A": [0.28, 0.16], "pairs_of_the_two_materials": {"Mo-O": {"shortest_A": 2.05, "within_2.53_A": {"per_nm2": 21.8, "mean_A": 2.17}}, "Mo-Mo": {"shortest_A": 2.64, "within_3.48_A": {"per_nm2": 26.6, "mean_A": 3.0}}}, "atoms_at_the_interface": {"lower Mo": {"Mo": {"atoms": 12, "mean_bader_charge_e": 0.32, "mean_hirshfeld_moment_muB": 0.0}}, "MoO2": {"O": {"atoms": 6, "mean_bader_charge_e": -1.21, "mean_hirshfeld_moment_muB": 0.0}}}}, "MoO2 | upper Mo": {"spacing_of_the_two_first_layers_A": 1.44, "their_ranges_of_heights_A": [0.5, 0.29], "pairs_of_the_two_materials": {"O-Mo": {"shortest_A": 1.97, "within_2.53_A": {"per_nm2": 18.2, "mean_A": 2.11}}, "Mo-Mo": {"shortest_A": 2.61, "within_3.48_A": {"per_nm2": 24.2, "mean_A": 2.96}}}, "atoms_at_the_interface": {"MoO2": {"O": {"atoms": 6, "mean_bader_charge_e": -1.16, "mean_hirshfeld_moment_muB": 0.0}}, "upper Mo": {"Mo": {"atoms": 12, "mean_bader_charge_e": 0.31, "mean_hirshfeld_moment_muB": 0.0}}}}, "the leads' deeper relaxed planes": {"lower Mo": {"Mo": {"atoms": 24, "mean_bader_charge_e": 0.03, "mean_hirshfeld_moment_muB": 0.0}}, "upper Mo": {"Mo": {"atoms": 24, "mean_bader_charge_e": 0.03, "mean_hirshfeld_moment_muB": 0.0}}}, "net_bader_charge_e_per_nm2": {"lower Mo": 5.1, "MoO2": -10.1, "upper Mo": 5.0}}, "notes": ["The MoO2 is partly rebuilt, with its atoms 0.1 Å from its crystal's sites on average, and up to 2.3 Å.", "In PBEsol and LDA: some or all of the moments that the run started with faded.", "The largest moment between the leads is 0.6 μB in r²SCAN, 0.0 μB in PBEsol and 0.0 μB in LDA.", "r²SCAN found moments of up to 0.6 μB in the stack, 1.3 μB in the upper half of cut 1 and 1.1 μB in the lower half of cut 2, counting the slab's far faces.", "PBEsol found moments of up to 0.7 μB in the upper half of cut 1 and 0.4 μB in the lower half of cut 2, counting the slab's far faces.", "RPBE found moments of up to 0.9 μB in the upper half of cut 1 and 0.7 μB in the lower half of cut 2, counting the slab's far faces."], "structure": {"about": "The relaxed slab. Its first 24 atoms and its next 24 are perfect crystal, which the lower and the upper lead continue.", "cell_A": [[5.497, 0.0, 0.0], [-2.8518, 15.0243, 0.0], [0.0, 0.0, 46.0]], "atoms_A": [["Mo", 0.847, 10.016, 8.747], ["Mo", -1.901, 10.016, 8.747], ["Mo", -0.052, 7.512, 8.747], ["Mo", 2.697, 7.512, 8.747], ["Mo", -0.951, 5.008, 8.747], ["Mo", 1.798, 5.008, 8.747], ["Mo", 3.647, 2.504, 8.747], ["Mo", 0.899, 2.504, 8.747], ["Mo", 2.749, 0.0, 8.747], ["Mo", 0.0, 0.0, 8.747], ["Mo", -1.002, 12.52, 8.747], ["Mo", 1.746, 12.52, 8.747], ["Mo", 1.772, 8.764, 6.5], ["Mo", -0.976, 8.764, 6.5], ["Mo", 0.873, 6.26, 6.5], ["Mo", 3.622, 6.26, 6.5], ["Mo", -0.026, 3.756, 6.5], ["Mo", 2.723, 3.756, 6.5], ["Mo", 4.572, 1.252, 6.5], ["Mo", 1.824, 1.252, 6.5], ["Mo", 0.822, 13.772, 6.5], ["Mo", -1.927, 13.772, 6.5], ["Mo", -0.077, 11.268, 6.5], ["Mo", 2.671, 11.268, 6.5], ["Mo", 2.666, 4.762, 36.587], ["Mo", -0.082, 4.762, 36.587], ["Mo", 1.767, 2.258, 36.587], ["Mo", 4.516, 2.258, 36.587], ["Mo", -1.984, 14.778, 36.587], ["Mo", 0.765, 14.778, 36.587], ["Mo", 2.614, 12.274, 36.587], ["Mo", -0.134, 12.274, 36.587], ["Mo", 1.716, 9.77, 36.587], ["Mo", -1.033, 9.77, 36.587], ["Mo", 0.817, 7.266, 36.587], ["Mo", 3.565, 7.266, 36.587], ["Mo", 1.741, 6.014, 38.834], ["Mo", -1.007, 6.014, 38.834], ["Mo", 0.842, 3.51, 38.834], ["Mo", 3.591, 3.51, 38.834], ["Mo", -0.057, 1.006, 38.834], ["Mo", 2.692, 1.006, 38.834], ["Mo", 1.69, 13.526, 38.834], ["Mo", -1.059, 13.526, 38.834], ["Mo", 0.791, 11.022, 38.834], ["Mo", -1.958, 11.022, 38.834], ["Mo", -0.108, 8.518, 38.834], ["Mo", 2.64, 8.518, 38.834], ["Mo", -1.703, 13.781, 15.451], ["Mo", 0.932, 13.777, 15.513], ["Mo", 2.741, 11.36, 15.503], ["Mo", -0.135, 11.214, 15.437], ["Mo", 1.632, 8.777, 15.554], ["Mo", -1.278, 8.726, 15.486], ["Mo", 3.147, 6.205, 15.445], ["Mo", 0.535, 6.334, 15.607], ["Mo", 1.473, 3.79, 15.521], ["Mo", 4.443, 3.672, 15.719], ["Mo", -0.108, 1.288, 15.519], ["Mo", 2.826, 1.18, 15.694], ["Mo", -0.94, 12.54, 13.225], ["Mo", 1.787, 12.496, 13.26], ["Mo", 3.571, 10.023, 13.22], ["Mo", 0.821, 9.986, 13.277], ["Mo", 2.62, 7.524, 13.187], ["Mo", -0.128, 7.473, 13.288], ["Mo", 1.794, 5.04, 13.149], ["Mo", 4.532, 4.966, 13.287], ["Mo", 0.89, 2.516, 13.241], ["Mo", 3.631, 2.512, 13.26], ["Mo", -2.809, 14.983, 13.199], ["Mo", 2.801, 0.035, 13.214], ["Mo", -0.067, 11.28, 10.986], ["Mo", 2.67, 11.27, 10.999], ["Mo", -0.983, 8.775, 10.996], ["Mo", 1.75, 8.762, 10.991], ["Mo", 3.627, 6.272, 10.987], ["Mo", 0.846, 6.263, 10.982], ["Mo", 2.723, 3.762, 10.972], ["Mo", -0.041, 3.761, 10.99], ["Mo", 1.82, 1.257, 10.976], ["Mo", 4.575, 1.263, 10.983], ["Mo", -1.924, 13.773, 10.992], ["Mo", 0.829, 13.779, 10.976], ["O", 1.325, 10.443, 16.838], ["O", 1.258, 0.374, 16.886], ["O", 4.327, 5.438, 16.963], ["O", 2.398, 13.071, 16.893], ["O", 2.685, 3.046, 17.0], ["O", 0.04, 8.029, 16.919], ["Mo", -0.537, 10.029, 17.846], ["Mo", 4.92, 0.077, 17.813], ["Mo", 2.345, 5.073, 17.785], ["Mo", 0.709, 12.206, 17.905], ["Mo", 0.832, 2.252, 17.862], ["Mo", 3.657, 7.226, 17.897], ["O", 3.4, 9.092, 18.774], ["O", 0.489, 14.059, 18.74], ["O", 0.686, 4.108, 18.753], ["O", -0.925, 11.741, 18.826], ["O", 4.665, 1.793, 18.814], ["O", 1.986, 6.787, 18.79], ["O", 0.562, 9.238, 19.253], ["O", -2.35, 14.255, 19.267], ["O", 3.316, 4.259, 19.295], ["O", 2.003, 11.586, 19.296], ["O", 2.053, 1.584, 19.327], ["O", -0.632, 6.604, 19.341], ["Mo", 2.205, 9.701, 20.23], ["Mo", -0.663, 14.71, 20.206], ["Mo", -0.497, 4.694, 20.215], ["Mo", -2.005, 12.588, 20.317], ["Mo", 3.581, 2.569, 20.318], ["Mo", 0.872, 7.572, 20.316], ["O", -1.759, 10.694, 21.208], ["O", 3.767, 0.676, 21.16], ["O", 1.055, 5.701, 21.191], ["O", -0.341, 13.026, 21.281], ["O", -0.24, 3.009, 21.278], ["O", 2.521, 8.022, 21.306], ["O", 1.104, 10.532, 21.627], ["O", 1.126, 0.521, 21.642], ["O", 3.906, 5.515, 21.665], ["O", 2.309, 13.207, 21.728], ["O", 2.399, 3.189, 21.761], ["O", -0.329, 8.185, 21.742], ["Mo", -0.527, 10.065, 22.642], ["Mo", 4.971, 0.08, 22.618], ["Mo", 2.239, 5.088, 22.65], ["Mo", 0.787, 12.19, 22.704], ["Mo", 0.824, 2.193, 22.718], ["Mo", 3.613, 7.185, 22.733], ["O", 3.446, 9.077, 23.654], ["O", 0.574, 14.087, 23.586], ["O", 0.653, 4.095, 23.613], ["O", -0.839, 11.731, 23.718], ["O", 4.639, 1.745, 23.669], ["O", 1.98, 6.754, 23.753], ["O", 0.613, 9.246, 24.043], ["O", -2.28, 14.255, 24.029], ["O", 3.296, 4.258, 24.097], ["O", 2.03, 11.579, 24.121], ["O", 2.017, 1.57, 24.167], ["O", -0.681, 6.588, 24.193], ["Mo", 2.236, 9.699, 25.076], ["Mo", -0.626, 14.704, 25.0], ["Mo", -0.542, 4.703, 25.066], ["Mo", -1.946, 12.574, 25.098], ["Mo", 3.586, 2.565, 25.133], ["Mo", 0.896, 7.601, 25.16], ["O", -1.771, 10.707, 26.093], ["O", 3.727, 0.651, 25.991], ["O", 0.994, 5.698, 26.065], ["O", -0.303, 13.072, 26.071], ["O", -0.206, 2.942, 25.983], ["O", 2.486, 8.068, 26.266], ["O", 1.104, 10.671, 26.426], ["O", 1.141, 0.439, 26.512], ["O", 3.832, 5.473, 26.562], ["O", 2.362, 13.232, 26.532], ["O", 2.456, 3.086, 26.649], ["O", -0.363, 8.357, 26.476], ["Mo", -0.529, 10.077, 27.492], ["Mo", 4.963, 0.054, 27.402], ["Mo", 2.17, 5.036, 27.47], ["Mo", 0.814, 12.311, 27.471], ["Mo", 0.797, 2.152, 27.526], ["Mo", 3.788, 7.291, 27.638], ["O", 1.106, 9.331, 28.58], ["O", 0.35, 14.308, 28.429], ["O", 0.44, 4.04, 28.084], ["O", -1.088, 12.034, 28.322], ["O", 4.307, 1.842, 28.443], ["O", 0.07, 6.814, 28.583], ["Mo", 0.094, 1.092, 29.9], ["Mo", 2.741, 0.979, 29.784], ["Mo", 1.769, 13.588, 29.828], ["Mo", -1.1, 13.566, 29.801], ["Mo", 0.932, 10.987, 29.885], ["Mo", -1.949, 11.069, 29.886], ["Mo", -0.18, 8.488, 29.865], ["Mo", 2.684, 8.625, 29.693], ["Mo", -1.113, 5.943, 29.982], ["Mo", 1.717, 6.184, 29.764], ["Mo", 3.64, 3.502, 29.827], ["Mo", 1.045, 3.627, 29.912], ["Mo", 4.543, 2.284, 32.091], ["Mo", 1.821, 2.258, 32.115], ["Mo", 0.78, 14.801, 32.051], ["Mo", -1.957, 14.773, 32.109], ["Mo", -0.123, 12.309, 32.056], ["Mo", 2.61, 12.279, 32.106], ["Mo", -1.049, 9.788, 32.077], ["Mo", 1.702, 9.751, 32.111], ["Mo", 3.534, 7.263, 32.081], ["Mo", 0.811, 7.277, 32.118], ["Mo", 2.656, 4.77, 32.145], ["Mo", -0.06, 4.769, 32.113], ["Mo", 3.599, 3.508, 34.355], ["Mo", 0.839, 3.506, 34.352], ["Mo", 2.7, 1.012, 34.337], ["Mo", -0.053, 0.999, 34.335], ["Mo", -1.052, 13.529, 34.332], ["Mo", 1.682, 13.523, 34.338], ["Mo", -1.952, 11.03, 34.335], ["Mo", 0.786, 11.02, 34.339], ["Mo", 2.638, 8.53, 34.353], ["Mo", -0.123, 8.509, 34.341], ["Mo", 1.744, 6.019, 34.353], ["Mo", -1.012, 6.013, 34.357]]}, "run_times": ["r²SCAN relaxation of a bulk crystal, in our DFT code, 2 runs (1 to 12 atoms): 4 to 80 s each on 8 vCPUs (AMD EPYC).", "r²SCAN relaxation of the bulk crystals on their common plane lattice, in our DFT code (12 atoms): 156 s on 8 vCPUs (AMD EPYC).", "search for the stack's forms with the learned potentials PET-MAD-XS and PET-MAD, 2 runs (210 atoms): 1,103 to 1,693 s each on 16 vCPUs (AMD EPYC, Intel Xeon).", "r²SCAN relaxation of the stack, in our DFT code, 6 runs (209 to 210 atoms): 65 to 154 s each on one H200.", "r²SCAN single point of a strained bulk crystal, in our DFT code (1 atoms): 58 s on 8 vCPUs (AMD EPYC).", "r²SCAN single point, in our DFT code, 7 runs (60 to 210 atoms): 46 to 613 s each on one H200.", "r²SCAN relaxation of one of the parted halves, in our DFT code (60 atoms): 107 s on 16 vCPUs (AMD EPYC).", "r²SCAN single point, in our DFT code, in which at least one calculation stopped for want of memory: 488 s on 16 vCPUs (AMD EPYC).", "r²SCAN single point, in our DFT code, 2 runs (60 to 150 atoms): 691 to 7,216 s each on 32 vCPUs (AMD EPYC).", "PBEsol relaxation of a bulk crystal, in our DFT code (1 atoms): 7 s on 8 vCPUs (AMD EPYC).", "PBEsol single point, in our DFT code (60 atoms): 697 s on 16 vCPUs (AMD EPYC).", "RPBE relaxation of a bulk crystal, in our DFT code (1 atoms): 6 s on 8 vCPUs (AMD EPYC).", "RPBE single point, in our DFT code, in which at least one calculation stopped for want of memory: 204 s on 16 vCPUs (AMD EPYC).", "RPBE single point, in our DFT code (60 atoms): 320 s on 32 vCPUs (AMD EPYC).", "r²SCAN relaxation of one of the parted halves, in our DFT code (150 atoms): 474 s on 32 vCPUs (AMD EPYC).", "r²SCAN relaxation of one of the parted halves, in our DFT code (150 atoms): 86 s on one H100.", "r²SCAN single point, in our DFT code (150 atoms): 249 s on one H100.", "PBEsol single point, in our DFT code (150 atoms): 45 s on one H100.", "RPBE single point, in our DFT code (150 atoms): 59 s on one H100.", "PBEsol single point, in our DFT code, 3 runs (60 to 210 atoms): 24 to 59 s each on one H200.", "RPBE single point, in our DFT code, 3 runs (60 to 210 atoms): 25 to 72 s each on one H200.", "r²SCAN relaxation of one of the parted halves, in our DFT code, 3 runs (60 to 150 atoms): 10 to 74 s each on one H200.", "r²SCAN transmission in our DFT code, 2 runs (330 atoms): 405 to 437 s each on one H200.", "PBEsol transmission in our DFT code (330 atoms): 320 s on one H200.", "LDA transmission in our DFT code (330 atoms): 325 s on one H200.", "r²SCAN transmission in our DFT code (330 atoms): 189 s on one H100."]}